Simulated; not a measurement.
{"formula": "Y3Ag4MnS8", "space_group": "C2/m", "property": "Bader charges", "method": {"name": "r²SCAN, with Bader's analysis of the density", "program": "our DFT code", "known_error": "In our tests on over 100 crystals, our DFT code's and VASP's mean charges of an element differed by 0.01 e in the median, and by about 0.3 e at most, in perchlorates, where our DFT code's match a calculation with all the electrons."}, "notes": ["Sites are numbered by element in the order of the structure's list, and are given only where an element's atoms differ by 0.05 e or more.", "A Bader charge is not an oxidation state: in a salt it's usually smaller, and in an alloy it also counts how the atoms share the space.", "Our own script averages the atoms' charges, and gives any maximum of the density on a bond between two like atoms of a non-metal or metalloid to those atoms.", "The remaining notes are on the crystal's structure and ground state.", "r²SCAN can choose the wrong magnetic order, or give one to a crystal that really has none."], "caution": "The crystal's structure or ground state is in some doubt; see the notes after the results.", "structure": {"cell": {"a": 13.088, "b": 7.788, "c": 7.978, "beta": 124.53}, "sites": [["Ag", "2a", 0, 0, 0], ["Ag", "2b", 0, 0.5, 0], ["Ag", "4f", 0.25, 0.25, 0.5], ["Y", "2c", 0, 0, 0.5], ["Y", "4e", 0.25, 0.25, 0], ["Mn", "2d", 0, 0.5, 0.5], ["S", "4i", 0.2269, 0, 0.2166], ["S", "4i", 0.2509, 0, 0.763], ["S", "8j", 0.0028, 0.2804, 0.2898]], "relaxed_in": "r²SCAN", "starting_structure": "a calculated one from the Alexandria database"}, "values": {"mean_charges_e": {"Ag": 0.49, "Y": 2.03, "Mn": 1.33, "S": -1.17}, "charges_of_unlike_sites_e": {"Ag1": 0.41, "Ag2": 0.51, "Ag3": 0.51, "S1": -1.15, "S2": -1.26, "S3": -1.14}, "mean_basin_volumes_Å3": {"Ag": 19.4, "Y": 14.3, "Mn": 11.4, "S": 25.4}}, "ground_state": {"method": "r²SCAN", "program": "our DFT code", "energy_above_hull_meV_per_atom": 55, "magnetic_order": "ferromagnetic"}, "notes_on_the_results": {"notes": ["The remaining notes are on the crystal's structure and ground state.", "The gap depends on the magnetic order: on the k-points of the final runs in r²SCAN, an order with opposed spins at +7.3 meV per Mn has a gap about 0.4 eV wider than the given order's.", "Calculated moments can open a gap as narrow as this crystal's in one that is really a metal, as r²SCAN's do in TaSe₂, though a real gap may also be wider."]}, "run_times": {"this_property": ["Our DFT code, r²SCAN single point with Bader charges (16 atoms, 144 k-points, spin-polarised): 47 s on 16 vCPUs (AMD EPYC)."]}}